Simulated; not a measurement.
{"material": "amorphous SiO₂/largely crystalline HfO₂ with an oxide layer of 50% Al and 50% Zr", "family": "dipole layers between amorphous silica and largely crystalline hafnia", "design": {"dopant": "Al", "codopant": "Zr", "share": 50}, "added_cations_1e14_per_cm2": {"Al": 3.63, "Zr": 3.63}, "method": "Learned potentials made this structure. NEP89 quenched the two films, and PET-MAD relaxed them, and then, with every mass set to 25 u, melted the middle of the stack at 5000 K, held it at 3200 K for 4.5 ps, cooled it to 1400 K in 9 ps and then to 100 K, and relaxed it. r²SCAN at 500 eV (PAW, Γ point, dipole correction) then relaxed it for up to 12 steps, towards 0.12 eV/Å. Atoms tagged 0 stayed where the potentials put them, and those tagged 2 moved as one body. The undoped stacks' and crystalline oxides' values were calculated beforehand in the DFT code, with the same PAW files. A threshold shift is the vacuum step of a blank, which is the same stack with a layer of HfO₂, less this stack's.", "check_against_measurements": "This method missed its check: for six elements, differences between mean shifts were 0.32 V off, where 0.25 was allowed and predicting no change gives 0.44. That supports a large change's direction, and not its size. The other quantities are unchecked. Measured with Al alone, in other stacks: +40 mV for each 10¹⁴/cm² (Suarez-Segovia et al., IEEE Electron Device Letters), and +0.12 V for 0.56 nm of its oxide (Zheng et al., IEEE Transactions on Electron Devices, 2022). No measured shift was compared for Zr.", "limits": "There is no silicon channel, gate metal or fixed charge, and the layer was put at the interface by hand. The potentials have no explicit long-range electrostatics. PET-MAD's energies favour large dipoles more than r²SCAN's do, so it probably exaggerates differences between layers. The slab's free faces can set its gap. The melt's height is fixed by an assumed volume for each oxide, which the added thickness mostly repeats.", "note": "This is one small glass. Its step scatters from glass to glass by 0.6 to 1.2 V, depending on the layer, so only the mean of many is a prediction. A state's shares are as the DFT code divides it among the atoms, and another division would give other shares.", "zero_of_the_shifts": "The blank only adds HfO₂ to HfO₂, which should shift nothing, yet its vacuum step lies 0.26 ± 0.05 V from that of the stack with no layer, for an unknown cause. So the zero of these shifts is unsure by about that much, and those from the blank were mostly more negative than the measured ones.", "threshold_shift_of_all_cells_V": {"mean": 0.092, "standard_error": 0.076, "cells": 128, "mean_from_the_stack_with_no_layer": 0.357}, "r2SCAN": {"vacuum_step_hafnia_less_silica_eV": -2.068, "slab_gap_eV": 4.183, "highest_filled_state_shares": {"Si": 0.02, "O": 0.95, "Hf": 0.0, "Zr": 0.01, "Al": 0.01}, "lowest_empty_state_shares": {"Si": 0.0, "O": 0.4, "Hf": 0.44, "Zr": 0.13, "Al": 0.02}, "threshold_shift_V": 0.202, "largest_force_left_eV_per_angstrom": 0.081, "dopants": {"Al": {"effective_coordination_number": 3.9, "oxygen_bond_angstrom": 1.77, "share_of_its_oxygens_on_Si": 0.36, "share_of_its_oxygens_on_Hf": 0.5}, "Zr": {"effective_coordination_number": 4.52, "oxygen_bond_angstrom": 2.057, "share_of_its_oxygens_on_Si": 0.22, "share_of_its_oxygens_on_Hf": 0.61}}, "Si_O_Si_bridges": 42, "oxygens_on_one_Si": 12, "O_O_bonds": 0}, "structure_from_the_learned_potentials": {"cell_angstrom": [10.5, 10.5, 29.0], "elements": "Si O O O O Si O Si O O O O O O O O Si O O O O Si Si O Si Si Si Si O O O O O O O O O Si O O O Si Si O O O Si O Si Si Si Si O O Si O O O O O O O Si Si O O Si Si O Si O O O O O O O Hf O O O O O O Hf Hf Hf Hf Hf Hf Hf O O Hf Hf Hf Hf Hf Hf Hf Hf Hf Hf O O O O O Hf O O O Hf O O Hf O O O O O O O O O O O O O Hf O O Hf O O O O O Hf O O O O O Zr O Al Al O O O O O O O O Zr Zr O Al O Zr O O Al O", "tags": "0000011001100101111111111000100010000001101111100111010010010100111111102211121211121211122221211111122122122111212211122212221222112222111221121111111111111111111111", "positions_angstrom": [[9.438, 1.567, 7.457], [3.667, 6.087, 7.617], [10.252, 8.343, 5.837], [7.912, 2.169, 7.61], [0.241, 3.894, 8.738], [10.385, 9.273, 11.92], [5.281, 0.751, 11.753], [0.986, 3.529, 7.365], [6.335, 0.138, 7.372], [5.993, 4.352, 10.699], [7.336, 10.258, 10.864], [3.45, 8.221, 9.14], [4.907, 9.695, 5.48], [1.329, 2.166, 10.939], [9.073, 8.654, 8.336], [1.676, 4.134, 12.636], [1.984, 5.463, 11.768], [10.298, 0.233, 11.25], [0.715, 5.524, 10.761], [4.123, 0.31, 14.142], [3.321, 5.229, 10.853], [4.92, 5.57, 10.919], [1.753, 2.999, 15.117], [9.291, 9.324, 15.605], [10.069, 4.922, 9.798], [6.342, 1.71, 7.727], [2.511, 9.424, 8.55], [1.383, 8.343, 6.04], [0.929, 9.161, 13.113], [2.467, 2.821, 7.488], [5.47, 8.047, 7.42], [5.261, 2.635, 6.911], [0.595, 4.069, 15.324], [9.355, 0.16, 6.677], [1.267, 4.969, 6.691], [10.402, 2.577, 6.601], [9.43, 6.233, 9.077], [3.481, 10.419, 5.892], [10.253, 1.352, 8.851], [1.834, 10.387, 9.638], [5.292, 6.52, 9.637], [2.72, 5.62, 6.37], [4.673, 1.426, 13.082], [8.816, 4.209, 10.52], [6.068, 1.669, 9.349], [6.955, 6.674, 14.921], [1.909, 2.573, 12.394], [7.583, 8.795, 6.092], [6.082, 9.27, 6.556], [6.533, 1.19, 10.837], [7.605, 8.909, 11.712], [9.23, 7.721, 9.64], [2.229, 6.995, 5.606], [1.3, 2.006, 13.836], [9.071, 9.065, 6.748], [2.196, 9.582, 5.322], [5.485, 5.898, 19.773], [1.453, 8.596, 7.646], [3.56, 4.339, 5.704], [7.884, 7.775, 10.578], [3.37, 10.364, 7.532], [10.425, 8.236, 10.642], [4.518, 7.212, 8.429], [3.714, 2.834, 6.39], [7.119, 0.243, 14.544], [2.043, 6.648, 12.856], [10.244, 5.264, 15.958], [7.444, 4.016, 11.391], [3.466, 2.282, 12.459], [0.676, 0.931, 10.108], [6.723, 8.253, 12.932], [3.457, 1.497, 5.461], [0.251, 9.731, 21.652], [3.755, 1.957, 21.86], [1.906, 9.586, 15.662], [5.329, 1.414, 16.343], [5.44, 0.508, 19.816], [7.254, 0.485, 23.241], [2.084, 3.32, 19.955], [7.25, 9.731, 21.654], [5.479, 3.328, 19.955], [7.223, 3.126, 18.07], [0.232, 3.03, 18.209], [5.502, 6.892, 23.672], [7.238, 4.657, 19.47], [3.753, 0.483, 23.239], [8.942, 1.926, 18.206], [7.274, 9.876, 19.545], [0.146, 0.239, 15.821], [2.002, 8.322, 22.136], [9.002, 3.075, 22.156], [9.0, 4.449, 23.625], [2.003, 1.635, 23.676], [1.382, 7.65, 14.417], [5.502, 8.322, 22.136], [0.269, 9.78, 19.556], [1.989, 1.951, 18.332], [5.526, 1.853, 18.365], [5.531, 7.29, 18.238], [3.8, 4.678, 19.513], [3.673, 9.793, 19.562], [7.251, 5.741, 23.251], [3.751, 5.742, 23.25], [1.988, 8.543, 19.966], [9.001, 6.89, 23.671], [5.5, 9.696, 23.603], [5.499, 8.54, 19.913], [2.0, 4.449, 23.625], [5.503, 3.074, 22.157], [9.012, 8.578, 20.087], [8.741, 4.702, 16.057], [1.94, 0.557, 19.778], [0.252, 5.741, 23.249], [3.645, 0.576, 17.921], [3.75, 4.482, 21.671], [0.253, 0.485, 23.239], [0.273, 0.435, 17.808], [8.933, 9.104, 12.648], [0.086, 8.166, 18.174], [0.251, 4.483, 21.67], [5.502, 4.45, 23.625], [7.252, 4.483, 21.67], [0.353, 5.611, 17.476], [0.252, 1.96, 21.861], [9.005, 9.694, 23.604], [2.001, 6.891, 23.67], [3.707, 8.396, 18.02], [3.752, 7.205, 21.855], [0.251, 7.204, 21.853], [9.002, 8.32, 22.137], [8.953, 3.39, 19.966], [9.061, 0.544, 19.71], [2.004, 3.074, 22.156], [9.003, 1.634, 23.678], [7.252, 7.204, 21.854], [7.254, 1.959, 21.862], [10.325, 6.601, 15.033], [5.592, 8.898, 16.13], [0.227, 4.618, 19.438], [5.505, 1.634, 23.679], [2.003, 9.696, 23.605], [2.033, 5.786, 19.419], [9.01, 5.874, 19.42], [3.747, 9.73, 21.651], [4.008, 10.161, 15.984], [5.911, 4.117, 15.882], [8.996, 7.479, 18.686], [6.618, 6.391, 13.191], [1.721, 1.823, 16.258], [7.567, 4.983, 12.692], [6.933, 5.863, 17.733], [5.132, 6.226, 12.358], [3.79, 3.217, 17.94], [7.462, 8.287, 18.169], [4.117, 5.708, 17.604], [2.369, 6.977, 16.002], [1.935, 7.178, 17.884], [7.393, 8.903, 14.989], [7.217, 0.655, 17.995], [7.149, 5.347, 16.065], [9.044, 1.659, 16.137], [6.903, 2.052, 15.321], [5.763, 2.403, 13.769], [3.167, 3.743, 15.218], [4.246, 4.282, 16.448], [7.408, 2.375, 11.538]]}, "structure_after_r2SCAN": {"cell_angstrom": [10.5, 10.5, 29.0], "elements": "Si O O O O Si O Si O O O O O O O O Si O O O O Si Si O Si Si Si Si O O O O O O O O O Si O O O Si Si O O O Si O Si Si Si Si O O Si O O O O O O O Si Si O O Si Si O Si O O O O O O O Hf O O O O O O Hf Hf Hf Hf Hf Hf Hf O O Hf Hf Hf Hf Hf Hf Hf Hf Hf Hf O O O O O Hf O O O Hf O O Hf O O O O O O O O O O O O O Hf O O Hf O O O O O Hf O O O O O Zr O Al Al O O O O O O O O Zr Zr O Al O Zr O O Al O", "tags": "0000011001100101111111111000100010000001101111100111010010010100111111102211121211121211122221211111122122122111212211122212221222112222111221121111111111111111111111", "positions_angstrom": [[9.438, 1.567, 7.457], [3.667, 6.087, 7.617], [10.252, 8.343, 5.837], [7.912, 2.169, 7.61], [0.241, 3.894, 8.738], [10.232, 9.308, 11.956], [5.195, 0.558, 11.579], [0.986, 3.529, 7.365], [6.335, 0.138, 7.372], [5.903, 4.22, 10.564], [7.23, 10.118, 10.679], [3.45, 8.221, 9.14], [4.907, 9.695, 5.48], [1.359, 2.229, 10.745], [9.073, 8.654, 8.336], [1.752, 4.126, 12.568], [1.947, 5.426, 11.634], [10.369, 0.274, 11.313], [0.57, 5.453, 10.802], [3.869, 0.236, 13.83], [3.226, 5.186, 10.644], [4.839, 5.446, 10.797], [1.671, 2.541, 14.877], [9.107, 8.842, 15.511], [9.989, 4.879, 9.762], [6.342, 1.71, 7.727], [2.511, 9.424, 8.55], [1.383, 8.343, 6.04], [0.557, 9.128, 13.347], [2.467, 2.821, 7.488], [5.47, 8.047, 7.42], [5.261, 2.635, 6.911], [0.456, 3.526, 15.144], [9.355, 0.16, 6.677], [1.267, 4.969, 6.691], [10.402, 2.577, 6.601], [9.43, 6.233, 9.077], [3.481, 10.419, 5.892], [10.253, 1.352, 8.851], [1.819, 10.35, 9.653], [5.295, 6.488, 9.622], [2.72, 5.62, 6.37], [4.591, 1.319, 12.859], [8.701, 4.117, 10.363], [5.981, 1.659, 9.304], [6.802, 6.396, 14.798], [1.987, 2.591, 12.179], [7.583, 8.795, 6.092], [6.082, 9.27, 6.556], [6.464, 1.062, 10.724], [7.469, 8.811, 11.612], [9.214, 7.711, 9.633], [2.229, 6.995, 5.606], [1.345, 1.789, 13.456], [9.071, 9.065, 6.748], [2.196, 9.582, 5.322], [5.36, 5.282, 19.531], [1.453, 8.596, 7.646], [3.56, 4.339, 5.704], [7.849, 7.668, 10.531], [3.37, 10.364, 7.532], [10.355, 8.258, 10.698], [4.518, 7.212, 8.429], [3.714, 2.834, 6.39], [7.007, -0.061, 14.38], [2.016, 6.698, 12.629], [10.094, 4.765, 15.656], [7.355, 3.873, 11.252], [3.558, 2.346, 12.178], [0.683, 0.923, 10.085], [6.636, 8.038, 12.812], [3.457, 1.497, 5.461], [0.116, 9.122, 21.33], [3.62, 1.348, 21.539], [1.816, 9.06, 15.534], [5.194, 1.097, 16.061], [5.323, -0.109, 19.497], [7.119, -0.124, 22.919], [1.962, 2.705, 19.658], [7.114, 9.122, 21.332], [5.366, 2.723, 19.64], [7.124, 2.564, 17.699], [0.119, 2.491, 17.896], [5.366, 6.283, 23.35], [7.125, 4.049, 19.161], [3.618, -0.125, 22.918], [8.855, 1.338, 17.904], [7.146, 9.293, 19.219], [-0.029, -0.288, 15.433], [1.867, 7.714, 21.815], [8.868, 2.467, 21.835], [8.865, 3.841, 23.304], [1.868, 1.026, 23.354], [1.23, 7.317, 14.304], [5.367, 7.713, 21.815], [0.125, 9.2, 19.218], [1.841, 1.357, 18.03], [5.408, 1.285, 18.074], [5.386, 6.667, 18.047], [3.646, 4.073, 19.224], [3.548, 9.213, 19.25], [7.116, 5.133, 22.929], [3.616, 5.133, 22.929], [1.834, 7.942, 19.647], [8.866, 6.282, 23.35], [5.366, 9.087, 23.282], [5.406, 7.938, 19.655], [1.865, 3.841, 23.304], [5.368, 2.465, 21.836], [8.848, 7.969, 19.756], [8.574, 4.217, 15.656], [1.81, -0.05, 19.468], [0.116, 5.132, 22.928], [3.543, 0.058, 17.654], [3.615, 3.873, 21.35], [0.118, -0.124, 22.918], [0.165, -0.082, 17.501], [8.734, 9.192, 12.548], [-0.068, 7.604, 17.868], [0.116, 3.874, 21.348], [5.367, 3.841, 23.303], [7.117, 3.875, 21.349], [0.118, 5.104, 17.205], [0.117, 1.351, 21.539], [8.87, 9.086, 23.283], [1.866, 6.282, 23.348], [3.607, 7.756, 17.831], [3.617, 6.596, 21.533], [0.116, 6.596, 21.531], [8.867, 7.712, 21.815], [8.817, 2.778, 19.642], [8.932, -0.056, 19.4], [1.869, 2.465, 21.835], [8.868, 1.025, 23.357], [7.117, 6.596, 21.532], [7.119, 1.351, 21.54], [10.226, 6.102, 14.737], [5.291, 8.679, 15.786], [0.081, 4.056, 19.126], [5.37, 1.025, 23.357], [1.868, 9.088, 23.283], [1.882, 5.175, 19.114], [8.87, 5.295, 19.164], [3.612, 9.121, 21.33], [3.774, 9.932, 15.61], [5.794, 3.758, 15.628], [8.835, 6.88, 18.342], [6.514, 6.196, 13.05], [1.673, 1.262, 15.911], [7.483, 4.817, 12.565], [6.872, 5.32, 17.503], [5.001, 6.0, 12.286], [3.65, 2.678, 17.656], [7.302, 7.746, 17.799], [3.991, 5.161, 17.373], [2.2, 6.434, 15.764], [1.798, 6.633, 17.646], [7.154, 8.61, 14.918], [7.098, 0.094, 17.678], [7.034, 4.96, 15.783], [8.999, 1.175, 15.839], [6.852, 1.759, 15.135], [5.766, 2.158, 13.574], [3.057, 3.307, 14.999], [4.152, 3.777, 16.208], [7.358, 2.234, 11.422]]}, "run_times": ["melt and quench of 2 cells with the learned potential PET-MAD, 64 runs (166 atoms): 2,160 to 4,729 s each on 4 vCPUs (Intel Xeon).", "r²SCAN relaxation, 128 runs (166 atoms): 83 to 837 s each on 16 vCPUs (AMD EPYC, Intel Xeon).", "HSE06 single point, 4 runs (166 atoms): 379 to 714 s each on 16 vCPUs (AMD EPYC, Intel Xeon)."]}